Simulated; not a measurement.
{"formula": "BaIn2Sb", "space_group": "P4mm", "property": "orbital make-up of the electronic states", "method": {"name": "r²SCAN+rVV10, with Löwdin's projections of the states", "program": "our DFT code", "known_error": "In our tests on 61 crystals, our DFT code and VASP agreed within 0.05 eV on a centre and 1 point on a share nine times in ten, but another choice of orbitals often changes a share by 10 to 60% of itself, and typically moves a centre by 0.1 eV, or by 0.3 for an early metal's d and 0.7 for a metal's p."}, "notes": ["Our DFT code projects the states on free atoms' orbitals, made orthogonal by Löwdin's method, and our own script averages over energy, so counts and shares are approximate.", "A shell's centre is the mean energy of the middle 80% of its filled states, over all its element's atoms, and its marks are the means around their 10% and 90% points. Its count includes its share of the bonds, so a formally empty shell has one too.", "Energies are from the Fermi level, and states are counted down to −17 eV. A shell may have gaps between its marks, so its centre is a mean and needn't be a level. Weight in a distant band can pull a mark far out, and the centre too.", "Densities of states are of both spins, and are converged to about 5%, except beside narrow peaks and in dips. Those at the Fermi level are averaged over about 0.1 eV, so beside a steep edge they take in its tail.", "The rest of the states lies in shells that aren't named, such as most elements' outer s, or in no orbital, as between the atoms. Most metals' empty p shells aren't projected on, so their neighbours' counts and shares take in part of that weight.", "The empty d shell of Ba is projected on for the shares, and not for the counts.", "The d shell of Ba is wide enough to take in part of the neighbours' states, so its weight at the Fermi level can be too high.", "These states are calculated without spin–orbit coupling, which would split Ba 5p, In 5p and Sb 5p."], "structure": {"cell": {"a": 4.564, "c": 6.369}, "sites": [["Ba", "1a", 0, 0, 0], ["In", "2c", 0.5, 0, 0.4528], ["Sb", "1b", 0.5, 0.5, 0.7848]], "relaxed_in": "r²SCAN+rVV10", "starting_structure": "a calculated one from the Alexandria database"}, "values": {"filled_shells": {"Ba 5p": {"electrons_per_atom": 6.0, "centre_eV": -14.04, "lower_mark_eV": -14.2, "upper_mark_eV": -13.7}, "In 5s": {"electrons_per_atom": 1.4, "centre_eV": -4.81, "lower_mark_eV": -7.8, "upper_mark_eV": -1.3}, "In 5p": {"electrons_per_atom": 1.9, "centre_eV": null, "lower_mark_eV": null, "upper_mark_eV": -0.9}, "Sb 5s": {"electrons_per_atom": 1.7, "centre_eV": -9.21, "lower_mark_eV": -10.5, "upper_mark_eV": -5.7}, "Sb 5p": {"electrons_per_atom": 4.0, "centre_eV": -2.5, "lower_mark_eV": -5.7, "upper_mark_eV": -1.1}}, "states_at_the_fermi_level_per_eV_per_atom": 0.22, "mean_states_per_eV_per_atom_in_ranges_from_the_fermi_level": {"−1.5 to 0 eV": 0.35, "−0.3 to 0 eV": 0.19, "0 to 0.3 eV": 0.32, "0 to 1.5 eV": 0.51}, "shares_at_the_fermi_level_percent": {"In 5p": 46, "Ba 5d": 28, "Sb 5p": 16, "In 5s": 6, "the rest": 3}, "states_at_the_fermi_level_per_eV_per_atom_of_its_element": {"Ba 5d": 0.25, "In 5s": 0.028, "In 5p": 0.2, "Sb 5s": 0.003, "Sb 5p": 0.14}}, "ground_state": {"method": "r²SCAN+rVV10", "program": "our DFT code", "energy_above_hull_meV_per_atom": 77, "magnetic_order": "none"}, "notes_on_the_results": {"notes": ["Part of In 5p lies far down, among the s bands, which pull its lower mark down to −8.9 eV, and can pull its centre too, which comes out at −3.18 eV, so neither is given as a value.", "Within 1.5 eV of the Fermi level the density of states, per eV and atom and averaged over about 0.1 eV, is highest (0.91) at +1.25 eV. Within 1.5 eV of the Fermi level it is lowest (0.16) at −0.55 eV."]}, "run_times": {"this_property": ["Our DFT code, r²SCAN+rVV10 single point with density of states, 2 runs (4 atoms, 384 k-points, 2,475-point k-mesh for the density of states): 38 to 52 s each on 4 vCPUs (AMD EPYC).", "Of these, the runs added for the analysis of the shells (methods run: r²SCAN+rVV10) used 3.5 vCPU-minutes.", "Of these, the runs added for the analysis of the Fermi level (methods run: r²SCAN+rVV10) used 2.5 vCPU-minutes.", "A calculation may also rest on runs that weren't added for it."]}}